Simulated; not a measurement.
{"formula": "Ba3Sb4O", "space_group": "P2_1/c", "property": "refractive index and optical absorption", "method": {"name": "r²SCAN+rVV10 by independent particles, moved to HSE06's gap, without excitons, local fields, phonons or spin–orbit coupling", "program": "dft", "known_error": "In our tests on 54 crystals with direct gaps over 1.2 eV, it missed the refractive index measured below the gap by 3% on average, while Abbe numbers were about a quarter too high, and absorption near the edge was often only half the measured."}, "notes": ["If p, d or f levels of Sb form a band edge, spin–orbit coupling mixes them, which can brighten a weak or forbidden transition, though not one that parity forbids, and can shrink the spread between polarisations.", "Coordinates of k are in the reciprocal axes of the conventional cell.", "The remaining notes are on the crystal's structure and ground state.", "Without spin–orbit coupling, a narrow gap in r²SCAN+rVV10 of a compound of Sb, Te, Hg or Tl can be too wide as well as too narrow."], "structure": {"cell": {"a": 7.003, "b": 12.828, "c": 13.003, "beta": 112.5}, "sites": [["Ba", "4e", 0.1125, 0.0536, 0.2228], ["Ba", "4e", 0.2957, 0.5586, 0.0463], ["Ba", "4e", 0.3131, 0.2325, 0.981], ["Sb", "4e", 0.1523, 0.1564, 0.6864], ["Sb", "4e", 0.2036, 0.7298, 0.7642], ["Sb", "4e", 0.2208, 0.6544, 0.5627], ["Sb", "4e", 0.4325, 0.0165, 0.8422], ["O", "4e", 0.3331, 0.0872, 0.4216]], "relaxed_in": "r²SCAN+rVV10", "starting_structure": "a calculated one from the Materials Project"}, "values": {"refractive_index_at_long_wavelengths": 3.47, "electronic_permittivity": 12.0, "refractive_index_at_589_nm": 3.64, "refractive_index_at_589_nm_by_polarisation": {"along b": 3.38, "perpendicular to the bc plane": 3.8, "along c": 3.76}, "birefringence_at_long_wavelengths": 0.245, "birefringence_at_589_nm": 0.417, "abbe_number": null, "onset_of_direct_absorption_at_1_per_μm_eV": 0.83, "onset_above_band_gap_eV": 0.08, "onset_of_direct_absorption_at_10_per_μm_eV": 1.37, "direct_absorption_at_589_nm_per_μm": 31, "efficiency_of_an_ideal_solar_cell_0.5_μm_thick_by_direct_absorption_percent": 22.7}, "ground_state": {"method": "r²SCAN+rVV10", "program": "dft", "energy_above_hull_meV_per_atom": 0, "magnetic_order": "none"}, "notes_on_the_results": {"notes": ["Every transition is moved up by 0.26 eV, which makes the least direct gap 0.82 eV, as in HSE06. The band gap in HSE06 is 0.75 eV, and without phonons nothing is absorbed between the two.", "The transition across r²SCAN+rVV10's least direct gap, at a point near k = (0.03, 0, 0.36), is weak: its Kane energy 2|p|²/m is 0.29 eV, as a mean over polarisations. Several states lie at each end, and the Kane energy is summed over those at one end. The first transition at that point whose mean Kane energy is 1 eV or more lies 0.98 eV higher.", "Some polarisation reaches 1 per μm at 0.82 eV, and at 1.03 eV all of them do, a spread of 0.21 eV. The first polarisation lies along b and the last at 5° from a, 90° apart.", "Up to 8 eV, the mean ε₂, smoothed, has peaks of 11 at 2.2 eV, 11 at 3.2 eV and 11 at 4.2 eV.", "Light of 589 nm lies above the direct gap, so the index there is the real part of a complex one, which we haven't tested and which can change fast with the wavelength. The mean index doesn't rise from 656 nm to 486, where it is 3.72 and 3.11, so it has no Abbe number.", "Sunlight (AM1.5G) offers 57.5 mA/cm² above the band gap of 0.75 eV, of which a film 500 nm thick on a mirror, with no reflection at its front, absorbs 52.3 by direct transitions. With only the radiative loss of a perfect absorber with that gap, a film's efficiency would be 22.7%.", "The onsets share the error of HSE06's gap. In our tests on 27 semiconductors to which it gave under 1 eV, HSE06 missed the measured gap by 0.2 eV on average."]}, "run_times": {"this_property": ["HSE06 single point with band energies (32 atoms, 6 k-points, bands at 9 k-points): 1.8 min on 32 vCPUs (AMD EPYC).", "r²SCAN+rVV10 single point with independent-particle optics, 2 runs (32 atoms, 45 k-points): 94 s (1 k-point for the optics, 113 empty bands) and 41 min (244 empty bands) on 16 vCPUs (AMD EPYC).", "Together these used 12 vCPU-hours."]}}